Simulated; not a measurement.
{"formula": "SrIn2As2", "space_group": "P2_1/m", "property": "Bader charges", "method": {"name": "r²SCAN+rVV10, with Bader's analysis of the density", "program": "our DFT code", "known_error": "In our tests on over 100 crystals, our DFT code's and VASP's mean charges of an element differed by 0.01 e in the median, and by about 0.3 e at most, in perchlorates, where our DFT code's match a calculation with all the electrons."}, "notes": ["Sites are numbered by element in the order of the structure's list, and are given only where an element's atoms differ by 0.05 e or more.", "A Bader charge is not an oxidation state: in a salt it's usually smaller, and in an alloy it also counts how the atoms share the space.", "Our own script averages the atoms' charges, and gives any maximum of the density on a bond between two like atoms of a non-metal or metalloid to those atoms."], "caution": "The crystal's structure or ground state is in some doubt; see the notes after the results.", "values": {"mean_charges_e": {"Sr": 1.46, "In": 0.53, "As": -1.26}, "charges_of_unlike_sites_e": {"In1": 0.46, "In2": 0.55, "In3": 0.54, "In4": 0.56, "As1": -1.28, "As2": -1.27, "As3": -1.27, "As4": -1.21}, "mean_basin_volumes_Å3": {"Sr": 20.5, "In": 24.9, "As": 34.0}}, "structure": {"cell": {"a": 9.976, "b": 4.245, "c": 13.1, "beta": 93.92}, "sites": [["Sr", "2e", 0.0608, 0.25, 0.3453], ["Sr", "2e", 0.6455, 0.25, 0.9043], ["In", "2e", 0.0393, 0.25, 0.9049], ["In", "2e", 0.2599, 0.25, 0.787], ["In", "2e", 0.4605, 0.25, 0.3349], ["In", "2e", 0.6915, 0.25, 0.4648], ["As", "2e", 0.1296, 0.25, 0.1071], ["As", "2e", 0.1592, 0.25, 0.5899], ["As", "2e", 0.5844, 0.25, 0.1526], ["As", "2e", 0.7064, 0.25, 0.669]], "relaxed_in": "r²SCAN+rVV10", "starting_structure": "a guess, made by putting other elements into a known structure and scaling its cell"}, "ground_state": {"method": "r²SCAN+rVV10", "program": "our DFT code", "energy_above_hull_meV_per_atom": 41, "magnetic_order": "none"}, "notes_on_the_results": {"notes": ["The remaining notes are on the crystal's structure and ground state.", "The crystal lies 41 meV per atom above another structure of this formula, one from the Materials Project in space group P6_3/mmc.", "In r²SCAN+rVV10, a gap as narrow as this crystal's is often half the real one, or less."]}, "run_times": {"this_property": ["Our DFT code, r²SCAN+rVV10 single point with Bader charges (20 atoms, 72 k-points): 40 s on 16 vCPUs (Intel Xeon)."]}}